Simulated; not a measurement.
{"material": "amorphous Al₄₇Mg₂₁Ca₂₀Si₁₂ oxynitride with 15% N", "family": "silicate glasses and oxynitrides", "design": {"base": "Al", "second": "Ca", "second_percent": 20, "third": "Si", "third_percent": 12, "fourth": "Mg", "fourth_percent": 21, "nitrogen": 15}, "nominal_atomic_percent": {"Al": 20.79, "Ca": 8.85, "Mg": 9.29, "N": 8.36, "O": 47.4, "Si": 5.31}, "method": "One cell of this glass, which learned potentials quenched from the melt and DFT then relaxed. One cell's values scatter about the glass's. Springs kept the hot anions from pairing. So fast a quench leaves more disorder than a real glass has, and the composition may really crystallise or unmix. VASP then calculated the cells in r²SCAN+rVV10 at one k-point, without spin. A cell counts as relaxed if no force is over 0.15 eV/Å. A learned potential proposes how the ions follow a strain or a field, and directions in which it slides are pinned. That can leave one cell's modulus a fifth too high. The moduli are Voigt's averages, an upper bound. Neighbours are counted within 1.32 times the cation's usual distance to its three nearest anions, and their means are over the cations. The mean bond length averages each kind of bond's median. The formation energy is from the elements' crystals and molecules, whose runs had their own cutoff and k-meshes, with no correction. The electrons' responses are plain r²SCAN's. The spectrum is of independent electrons on a finer mesh, with the empty bands raised by HSE06's shift. Tauc's line is fitted where α is 30,000 to 200,000 per cm, and no gap is given where it ends well below the cells' lowest transitions. The index is at 633 nm, from ε∞ in a finite field, with that spectrum's dispersion.", "check_against_measurements": {"summary": "Against measurements on dense films and bulk glasses of oxides and oxynitrides, this method's mean error, and its root-mean-square error in a change, were: density 1% low and 5% (45 cases); Young's modulus 18% low and 21% (29 cases); index 1% high and 3% (34 cases); dielectric constant κ 3% low and 37% (76 cases); Tauc gap 13% low and 23% (31 cases, and 1 with no value). Over amorphous materials of all sorts, they were 1% high and 2% for 50 bond lengths, and 1% high and 13% for 53 coordination numbers. No formation energy or thermal conductivity was compared.", "properties": {"density": {"bar": "met", "least_change_taken_as_resolved": "12%"}, "Young's modulus": {"bar": "missed, with an error in a change of 21% (23% among films), against a bar of 11% and 64% for predicting no change", "least_change_taken_as_resolved": "26%"}, "refractive index": {"bar": "missed, with an error in a change of 4.1% among films, against a bar of 3.5% and 19% for predicting no change", "least_change_taken_as_resolved": "7%"}, "dielectric constant κ": {"bar": "missed, with an error in a change of 37% (45% among films), against a bar of 15% and 90% for predicting no change", "least_change_taken_as_resolved": "57%"}, "Tauc gap": {"bar": "missed, with an error in a change of 23%, against a bar of 9% and 39% for predicting no change", "least_change_taken_as_resolved": "26%"}, "mean bond length": {"bar": "missed, with an error in a change of 2.7% among films, against a bar of 2% and 22% for predicting no change", "least_change_taken_as_resolved": "4%"}, "mean coordination number": {"bar": "missed, with an error in a change of 13% (15% among films), against a bar of 10% and 69% for predicting no change", "least_change_taken_as_resolved": "17%"}}}, "atoms_in_the_cell": {"Al": 20, "Ca": 9, "Mg": 9, "N": 8, "O": 46, "Si": 5}, "density_g_per_cm3": 2.901, "youngs_modulus_gpa": 115.38, "mean_coordination": 4.535, "mean_bond_length_angstrom": 1.999, "formation_energy_ev_per_atom": -2.867, "bulk_modulus_gpa": 84.957, "shear_modulus_gpa": 45.295, "failures": [], "structure_from_the_learned_potential": {"cubic_cell_side_angstrom": 10.665, "positions_angstrom": {"Al": [[3.505, 2.528, 6.88], [8.704, 0.64, 1.093], [5.249, 6.172, 9.415], [2.56, 4.707, 8.899], [2.203, 0.527, 2.342], [7.069, 10.292, 3.764], [7.957, 6.974, 8.37], [9.543, 8.639, 10.448], [7.814, 5.503, 4.147], [2.983, 1.931, 9.933], [1.868, 3.775, 1.293], [0.94, 8.115, 2.065], [6.219, 9.014, 9.947], [2.947, 6.069, 3.372], [1.794, 5.087, 5.969], [7.219, 1.225, 9.03], [9.437, 3.798, 1.499], [0.712, 6.79, 10.647], [0.797, 2.458, 7.839], [1.576, 0.111, 5.675]], "Ca": [[7.627, 7.808, 1.756], [9.866, 0.058, 3.958], [1.317, 10.26, 9.833], [5.339, 0.869, 1.502], [3.605, 7.874, 7.352], [5.588, 5.171, 6.582], [1.796, 2.767, 4.314], [6.622, 2.078, 6.032], [3.805, 8.773, 1.396]], "Mg": [[7.133, 9.883, 6.922], [8.431, 4.177, 8.777], [8.097, 2.636, 3.628], [6.856, 3.294, 0.079], [4.154, 10.449, 4.801], [9.413, 4.674, 6.146], [8.971, 8.165, 5.583], [10.56, 5.673, 3.518], [0.316, 6.731, 7.988]], "N": [[8.179, 0.826, 7.539], [1.417, 7.181, 3.622], [10.04, 7.506, 1.199], [1.566, 6.847, 6.462], [0.388, 0.979, 6.779], [5.972, 10.51, 8.989], [2.097, 3.726, 7.347], [3.058, 3.73, 10.461]], "O": [[3.95, 5.645, 8.362], [6.59, 1.305, 3.722], [2.961, 1.266, 5.772], [6.862, 2.945, 8.811], [5.707, 9.178, 3.992], [3.218, 0.597, 0.36], [0.083, 8.962, 5.269], [0.369, 4.564, 1.712], [4.86, 3.237, 6.195], [4.224, 7.235, 3.131], [0.195, 8.102, 9.38], [3.778, 0.004, 2.897], [9.172, 6.411, 4.752], [5.205, 10.645, 6.537], [3.231, 9.868, 8.318], [8.604, 4.148, 0.049], [8.206, 10.125, 2.377], [5.064, 7.199, 5.694], [6.702, 6.736, 3.597], [6.745, 5.739, 8.606], [8.548, 4.496, 2.892], [3.196, 4.819, 2.052], [1.928, 2.276, 2.11], [1.146, 5.615, 9.425], [5.97, 9.153, 0.996], [7.484, 4.333, 5.399], [9.254, 5.834, 7.884], [1.338, 9.779, 1.701], [5.317, 3.15, 1.28], [9.286, 2.062, 2.042], [1.286, 0.585, 3.968], [1.302, 1.859, 9.406], [9.025, 1.936, 5.185], [7.38, 1.332, 0.188], [7.901, 8.083, 9.892], [7.823, 8.103, 7.123], [9.672, 10.356, 10.648], [2.984, 4.931, 4.693], [0.386, 4.438, 5.065], [3.979, 1.669, 8.412], [5.213, 5.542, 0.363], [5.07, 7.87, 9.33], [2.094, 7.313, 0.907], [9.754, 3.093, 7.529], [8.068, 9.811, 5.076], [2.554, 9.204, 5.462]], "Si": [[5.409, 7.584, 4.191], [9.437, 1.537, 6.731], [4.56, 0.086, 8.088], [1.397, 7.977, 5.186], [4.303, 4.328, 0.89]]}}, "structure_relaxed_by_dft": {"cubic_cell_side_angstrom": 10.645, "positions_angstrom": {"Al": [[3.505, 2.516, 6.877], [8.685, 0.643, 1.092], [5.239, 6.16, 9.383], [2.557, 4.695, 8.882], [2.191, 0.531, 2.326], [7.057, 10.278, 3.757], [7.942, 6.955, 8.349], [9.516, 8.626, 10.431], [7.807, 5.499, 4.139], [2.98, 1.915, 9.933], [1.858, 3.774, 1.274], [0.926, 8.098, 2.065], [6.203, 8.993, 9.94], [2.95, 6.061, 3.362], [1.805, 5.075, 5.953], [7.199, 1.222, 9.019], [9.421, 3.79, 1.495], [0.699, 6.779, 10.631], [0.791, 2.456, 7.834], [1.562, 0.107, 5.674]], "Ca": [[7.617, 7.802, 1.761], [9.851, 0.08, 3.932], [1.286, 10.244, 9.761], [5.329, 0.861, 1.522], [3.597, 7.866, 7.338], [5.565, 5.154, 6.546], [1.872, 2.767, 4.286], [6.621, 2.061, 6.028], [3.778, 8.778, 1.388]], "Mg": [[7.118, 9.852, 6.907], [8.406, 4.159, 8.745], [8.077, 2.652, 3.639], [6.841, 3.29, 0.08], [4.145, 10.431, 4.804], [9.414, 4.656, 6.122], [8.963, 8.155, 5.562], [10.548, 5.657, 3.509], [0.313, 6.714, 7.98]], "N": [[8.151, 0.821, 7.531], [1.423, 7.164, 3.615], [10.013, 7.494, 1.195], [1.558, 6.832, 6.45], [0.389, 0.956, 6.801], [5.948, 10.496, 8.996], [2.098, 3.715, 7.329], [3.069, 3.719, 10.437]], "O": [[3.938, 5.633, 8.333], [6.577, 1.309, 3.713], [2.957, 1.258, 5.772], [6.831, 2.938, 8.792], [5.693, 9.174, 3.987], [3.204, 0.575, 0.374], [0.09, 8.96, 5.244], [0.367, 4.564, 1.706], [4.86, 3.214, 6.181], [4.223, 7.228, 3.111], [0.181, 8.084, 9.359], [3.764, 0.02, 2.906], [9.17, 6.392, 4.751], [5.193, 10.615, 6.535], [3.204, 9.846, 8.306], [8.594, 4.126, 0.037], [8.189, 10.104, 2.367], [5.045, 7.193, 5.684], [6.698, 6.733, 3.599], [6.728, 5.722, 8.572], [8.536, 4.498, 2.882], [3.186, 4.81, 2.05], [1.913, 2.274, 2.086], [1.144, 5.598, 9.415], [5.952, 9.133, 1.006], [7.476, 4.313, 5.379], [9.238, 5.815, 7.864], [1.309, 9.766, 1.716], [5.311, 3.14, 1.296], [9.263, 2.058, 2.048], [1.284, 0.608, 3.969], [1.296, 1.874, 9.408], [9.015, 1.923, 5.178], [7.358, 1.333, 0.194], [7.876, 8.066, 9.868], [7.818, 8.083, 7.1], [9.642, 10.345, 10.615], [3.018, 4.936, 4.696], [0.409, 4.413, 5.039], [3.96, 1.657, 8.407], [5.214, 5.526, 0.351], [5.058, 7.86, 9.298], [2.087, 7.314, 0.896], [9.735, 3.084, 7.513], [8.06, 9.801, 5.065], [2.558, 9.185, 5.456]], "Si": [[5.399, 7.58, 4.179], [9.422, 1.513, 6.729], [4.547, 0.078, 8.087], [1.398, 7.959, 5.171], [4.298, 4.319, 0.891]]}}, "run_times": ["melt and quench on the learned potential PET-MAD-S 1.6 (with VASP's single points, to correct its pressure), 6 runs (95 to 102 atoms): 4,323 to 6,095 s each on 4 vCPUs (AMD EPYC, Intel Xeon).", "r²SCAN+rVV10 relaxation in VASP, 6 runs (95 to 102 atoms): 205 to 698 s each on 16 vCPUs (AMD EPYC, Intel Xeon).", "r²SCAN response to a field in VASP, 4 runs (95 to 102 atoms): 683 to 1,395 s each on 16 vCPUs (AMD EPYC, Intel Xeon).", "r²SCAN+rVV10 force constants in VASP, 4 runs (95 to 102 atoms): 555 to 884 s each on 16 vCPUs (AMD EPYC).", "r²SCAN+rVV10 elastic constants in VASP, 6 runs (95 to 102 atoms): 681 to 1,370 s each on 16 vCPUs (AMD EPYC, Intel Xeon).", "HSE06 levels in VASP, 4 runs (95 to 102 atoms): 136 to 238 s each on 16 vCPUs (AMD EPYC, Intel Xeon).", "r²SCAN optical spectrum in VASP, 4 runs (95 to 102 atoms): 376 to 696 s each on 16 vCPUs (AMD EPYC, Intel Xeon)."]}